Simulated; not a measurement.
{"formula": "K2Hg3Ge2S8", "space_group": "C2", "property": "phonon spectrum", "method": {"name": "harmonic phonons by finite displacements in r²SCAN+rVV10", "program": "The DFT code for the forces and phonopy 4.13 for the dynamical matrices, with our own scripts for the force constants, their interpolation and the sums", "known_error": "In our tests of r²SCAN on insulators without moments, the highest optical frequency at Γ, without any longitudinal shift, was typically 1.3% from the measured one (91 crystals) and the entropy at 298 K 1.2% (62), with nine in ten within about 6 and 4%, but one soft polar mode was 30% too low. Those tests had phonopy's usual interpolation, and not this one, which hasn't been tested against measurement. It's least sure for the softest sound waves, which it can make too stiff or too soft, and so for the displacements, above all in layers, chains or molecules."}, "notes": ["The force constants are from frozen waves at 6 distinct wavevectors, on a superlattice that is at least 12 Å across.", "The LO–TO splitting is from Born charges and ε∞ found by perturbation theory with r²SCAN.", "The optical frequencies at Γ are without the shift of the longitudinal modes.", "The sums over the modes are given whether or not the crystal survives to each temperature, and leave out anharmonicity and thermal expansion.", "An instability between the calculated wavevectors could be missed, as could a weak one to a uniform strain.", "The Debye temperature is that of a Debye spectrum with the same mean frequency, and can lie far from the usual one, which rests on the sound waves.", "Wavevectors q are in the reciprocal axes of the conventional cell.", "The values leave out spin–orbit coupling.", "The remaining notes are on the crystal's structure and ground state.", "The gap in r²SCAN+rVV10 is typically 20 to 30% too narrow, by our tests."], "values": {"has_imaginary_modes": false, "highest_frequency_cm-1": 428, "optical_frequencies_at_gamma_cm-1": [34, 35, 39, 50, 52, 60, 60, 66, 71, 76, 78, 82, 96, 108, 111, 112, 133, 136, 146, 147, 148, 153, 163, 164, 191, 192, 200, 202, 266, 291, 299, 311, 317, 348, 356, 364, 367, 370, 381, 382, 416, 417], "highest_longitudinal_frequency_at_gamma_cm-1": 428, "frequencies_at_zone_boundary_cm-1": {"q = (0, 0, 1/2)": [23, 23, 31, 32, 34, 37, 50, 55, 60, 60, 65, 72, 72, 93, 94, 101, 104, 109, 111, 122, 125, 139, 146, 148, 155, 164, 169, 193, 194, 200, 203, 268, 292, 293, 322, 326, 347, 359, 362, 371, 373, 381, 386, 418, 426], "q = (1, 0, 1/2)": [26, 30, 33, 43, 44, 46, 48, 56, 63, 70, 77, 84, 94, 103, 105, 105, 108, 117, 118, 123, 128, 134, 139, 141, 159, 168, 168, 186, 195, 201, 204, 274, 288, 291, 310, 326, 349, 364, 365, 370, 375, 381, 385, 418, 428], "q = (1/2, 1/2, 0)": [27, 30, 33, 36, 39, 42, 46, 56, 62, 68, 76, 78, 84, 92, 93, 103, 106, 111, 121, 130, 131, 135, 143, 146, 149, 165, 170, 192, 195, 202, 204, 270, 283, 302, 310, 322, 350, 359, 365, 368, 375, 384, 386, 420, 422], "q = (1, 0, 0)": [27, 31, 35, 35, 44, 47, 49, 52, 64, 70, 74, 82, 90, 94, 97, 110, 110, 116, 120, 131, 135, 137, 143, 149, 154, 167, 168, 183, 192, 199, 206, 272, 285, 299, 315, 320, 351, 359, 365, 372, 377, 383, 383, 419, 426], "q = (1/2, 1/2, 1/2)": [29, 31, 34, 37, 40, 42, 45, 47, 68, 75, 80, 81, 84, 92, 99, 105, 108, 116, 118, 121, 125, 132, 135, 141, 150, 168, 171, 194, 195, 202, 205, 272, 281, 301, 311, 323, 349, 360, 364, 370, 373, 383, 386, 421, 423]}, "dispersion_cm-1": {"(ζ, 0, 0)": {"ζ = 0": [0, 0, 0, 34, 37, 39, 50, 52, 60, 61, 66, 71, 77, 81, 82, 96, 110, 113, 115, 133, 137, 147, 148, 148, 154, 163, 165, 191, 192, 202, 218, 266, 291, 299, 312, 317, 351, 356, 367, 367, 374, 382, 399, 416, 418], "ζ = 1/2*": [24, 29, 33, 37, 39, 44, 47, 52, 61, 65, 69, 77, 84, 91, 100, 106, 111, 114, 117, 129, 130, 137, 139, 147, 154, 165, 169, 190, 192, 203, 208, 270, 284, 302, 309, 323, 350, 360, 366, 368, 375, 384, 391, 417, 422], "ζ = 1": [27, 31, 35, 35, 44, 47, 49, 52, 64, 70, 74, 82, 90, 94, 97, 110, 110, 116, 120, 131, 135, 137, 143, 149, 154, 167, 168, 183, 192, 199, 206, 272, 285, 299, 315, 320, 351, 359, 365, 372, 377, 383, 383, 419, 426]}, "(0, ζ, 0)": {"ζ = 0": [0, 0, 0, 34, 35, 39, 50, 52, 60, 62, 70, 71, 77, 78, 83, 96, 107, 111, 123, 134, 136, 146, 147, 148, 153, 163, 164, 191, 200, 201, 211, 267, 291, 299, 311, 317, 348, 357, 364, 370, 376, 381, 386, 417, 426], "ζ = 1/2*": [25, 30, 32, 37, 37, 42, 43, 51, 68, 70, 77, 80, 84, 88, 91, 103, 105, 110, 120, 132, 136, 141, 143, 148, 150, 165, 168, 192, 192, 202, 205, 268, 287, 299, 313, 319, 349, 359, 365, 371, 376, 381, 384, 417, 426], "ζ = 1": [27, 31, 35, 35, 44, 47, 49, 52, 64, 70, 74, 82, 90, 94, 97, 110, 110, 116, 120, 131, 135, 137, 143, 149, 154, 167, 168, 183, 192, 199, 206, 272, 285, 299, 315, 320, 351, 359, 365, 372, 377, 383, 383, 419, 426]}, "(0, 0, ζ)": {"ζ = 0": [0, 0, 0, 34, 35, 39, 50, 54, 60, 61, 66, 71, 77, 80, 82, 96, 108, 111, 113, 133, 138, 146, 147, 148, 157, 163, 164, 192, 192, 200, 202, 266, 291, 300, 317, 328, 349, 356, 365, 367, 375, 382, 386, 416, 428], "ζ = 1/4*": [14, 15, 26, 34, 35, 37, 50, 51, 59, 63, 70, 72, 73, 81, 88, 100, 107, 110, 113, 127, 134, 142, 147, 148, 154, 164, 168, 192, 193, 200, 203, 267, 291, 296, 320, 327, 348, 358, 363, 369, 374, 382, 386, 417, 427], "ζ = 1/2": [23, 23, 31, 32, 34, 37, 50, 55, 60, 60, 65, 72, 72, 93, 94, 101, 104, 109, 111, 122, 125, 139, 146, 148, 155, 164, 169, 193, 194, 200, 203, 268, 292, 293, 322, 326, 347, 359, 362, 371, 373, 381, 386, 418, 426]}}, "density_of_states": {"bin_width_cm-1": 25, "percent_of_modes": [1, 15, 8, 9, 10, 10, 6, 5, 4, 0, 2, 4, 5, 2, 8, 5, 4, 1]}, "mean_frequency_cm-1": 182, "mean_frequency_by_element_cm-1": {"K": 109, "Hg": 67, "Ge": 211, "S": 236}, "debye_temperature_of_the_mean_frequency_K": 349, "widest_gap_cm-1": 48, "branch_groups": [{"branches": 27, "range_cm-1": [0, 173], "kinetic_energy_percent": {"S": 35, "Hg": 31, "K": 22, "Ge": 12}}, {"branches": 4, "range_cm-1": [183, 218], "kinetic_energy_percent": {"S": 76, "Ge": 20}}, {"branches": 1, "range_cm-1": [266, 274], "kinetic_energy_percent": {"S": 97}}, {"branches": 4, "range_cm-1": [281, 328], "kinetic_energy_percent": {"S": 89}}, {"branches": 7, "range_cm-1": [347, 400], "kinetic_energy_percent": {"S": 78, "Ge": 19}}, {"branches": 2, "range_cm-1": [416, 428], "kinetic_energy_percent": {"S": 69, "Ge": 31}}], "zero_point_energy_meV_per_atom": 33.8, "vibrational_free_energy_meV_per_atom": {"50 K": 32, "100 K": 27, "200 K": 4, "298 K": -29, "600 K": -172, "1000 K": -420}, "vibrational_entropy_J_per_K_mol_atoms": {"50 K": 6.7, "100 K": 15.1, "200 K": 27.8, "298 K": 36.5, "600 K": 53.2, "1000 K": 65.7}, "isochoric_heat_capacity_J_per_K_mol_atoms": {"50 K": 9.1, "100 K": 15.3, "200 K": 20.9, "298 K": 22.9, "600 K": 24.4, "1000 K": 24.7}, "isochoric_specific_heat_at_298_K_J_per_g_K": 0.317, "mean_on_site_force_constant_N_per_m": {"K": 30, "Hg": 112, "Ge": 266, "S": 130}, "rms_displacement_along_one_axis_at_298_K_Å": {"K": 0.157, "Hg": 0.153, "Ge": 0.112, "S": 0.132}, "rms_displacement_along_one_axis_at_0_K_Å": {"K": 0.067, "Hg": 0.044, "Ge": 0.043, "S": 0.058}, "rms_displacement_by_axis_at_298_K_Å": {"K": {"a": 0.156, "b": 0.161, "c": 0.154}, "Hg": {"a": 0.149, "b": 0.176, "c": 0.134}, "Ge": {"a": 0.11, "b": 0.12, "c": 0.105}, "S": {"a": 0.125, "b": 0.149, "c": 0.122}}}, "structure": {"cell": {"a": 9.722, "b": 8.187, "c": 9.668, "beta": 93.86}, "sites": [["K", "4c", 0.2244, 0, 0.737], ["Hg", "2a", 0, 0.324, 0], ["Hg", "2a", 0, 0.8099, 0], ["Hg", "2b", 0, 0.6384, 0.5], ["Ge", "4c", 0.235, 0.4973, 0.7664], ["S", "4c", 0.0411, 0.3506, 0.7548], ["S", "4c", 0.0761, 0.8428, 0.2424], ["S", "4c", 0.2374, 0.6429, 0.5698], ["S", "4c", 0.2503, 0.1453, 0.0466]], "relaxed_in": "r²SCAN+rVV10", "starting_structure": "a measured one from the Crystallography Open Database"}, "ground_state": {"method": "r²SCAN+rVV10", "program": "dft", "energy_above_hull_meV_per_atom": 0, "magnetic_order": "none"}, "notes_on_the_results": {"notes": ["For the interpolation, each force constant, apart from the dipoles' part, which is summed by Ewald's method, is shared among its pair's periodic images, with weights that fall as the seventh power of their distance, and the shares are then adjusted to meet Born and Huang's conditions of rotational invariance and zero stress. That leaves the modes at the superlattice's own wavevectors as they were calculated.", "The zone's boundary is listed only where a wave doubles the cell. The softest mode there has 65% of its kinetic energy on Hg, 18% on S and 12% on Ge, and moves the atoms mostly along b. Hg moves furthest.", "The dispersion's lines are in the reciprocal axes of the conventional cell, and run from Γ up to the wave that doubles the primitive cell. A point with * is interpolated, which is least sure for the lowest branches, and can make a real mode imaginary, or an imaginary one real. At ζ = 0 the longitudinal modes have their shift for that direction."]}, "run_times": {"this_property": ["r²SCAN+rVV10 single point, 213 runs: from 9 s (15 atoms, 64 k-points) to 47 s (30 atoms, 32 k-points) on 16 vCPUs, summing to 73 min.", "r²SCAN DFPT permittivity and Born charges with their ground state (15 atoms, 48 k-points, further k-points of its own for the field's response): 45 s on 16 vCPUs (AMD EPYC).", "phonopy, phonon spectrum and thermal properties from given force constants (15 atoms): 5 s on 4 vCPUs (AMD EPYC).", "phonopy, phonon spectrum and thermal properties from given force constants (15 atoms): 14 s on 1 vCPU (Intel Xeon).", "phonopy, phonon density of states from given force constants (15 atoms): 4 s on 1 vCPU (Intel Xeon).", "phonopy, phonon dispersion from given force constants (15 atoms): 1 s on 1 vCPU (Intel Xeon).", "Together these used 20 vCPU-hours."]}}